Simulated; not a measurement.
{"formula": "NaCaB5O6(OH)6·5H2O", "space_group": "P-1", "property": "relaxed structure and ground state", "method": {"name": "r²SCAN+rVV10", "program": "dft", "in_general": "The crystal is relaxed with density functional theory in a plane-wave PAW code, using r²SCAN+rVV10, with spin. That is r²SCAN, a meta-GGA functional, with the nonlocal rVV10 term for dispersion forces. DFT starts from a learned potential's guess (PET-MAD or PET-OMat) where that lies near the starting structure, and from the starting structure too where the guess goes far. A few collinear magnetic orders are tried wherever a moment survives, and the relaxation keeps the starting symmetry unless such an order lowers it. All this is at 0 K, for perfectly ordered crystals, without zero-point energy, spin–orbit coupling or a Hubbard U."}, "values": {"volume_Å3_per_atom": 8.19, "density_g_per_cm3": 2.05, "formation_energy_eV_per_atom": -1.76, "cohesive_energy_eV_per_atom": 4.78, "band_gap_eV": 5.82, "least_direct_gap_eV": 5.88, "magnetic_order": "none"}, "structure": {"cell": {"a": 6.563, "b": 8.67, "c": 12.661, "alpha": 105.46, "beta": 90.37, "gamma": 108.47}, "sites": [["Na", "2i", 0.2472, 0.4759, 0.0006], ["Ca", "2i", 0.3014, 0.1427, 0.527], ["H", "2i", 0.0295, 0.7867, 0.5538], ["H", "2i", 0.0931, 0.5844, 0.8427], ["H", "2i", 0.0644, 0.0836, 0.7097], ["H", "2i", 0.0957, 0.0999, 0.919], ["H", "2i", 0.1255, 0.1452, 0.1085], ["H", "2i", 0.1158, 0.4009, 0.3254], ["H", "2i", 0.1289, 0.8226, 0.8168], ["H", "2i", 0.184, 0.4352, 0.6322], ["H", "2i", 0.2953, 0.0751, 0.7311], ["H", "2i", 0.3352, 0.1877, 0.9724], ["H", "2i", 0.2902, 0.5774, 0.4823], ["H", "2i", 0.3239, 0.8035, 0.0904], ["H", "2i", 0.3289, 0.7988, 0.9634], ["H", "2i", 0.4308, 0.5359, 0.6444], ["H", "2i", 0.3935, 0.3608, 0.8022], ["H", "2i", 0.4922, 0.4449, 0.1797], ["B", "2i", 0.1022, 0.6481, 0.2269], ["B", "2i", 0.2206, 0.7628, 0.4279], ["B", "2i", 0.2119, 0.1893, 0.2755], ["B", "2i", 0.3338, 0.9479, 0.2992], ["B", "2i", 0.4256, 0.8239, 0.7701], ["O", "2i", 0.0036, 0.4844, 0.8642], ["O", "2i", 0.0619, 0.1108, 0.1722], ["O", "2i", 0.0738, 0.8408, 0.4949], ["O", "2i", 0.093, 0.6241, 0.3296], ["O", "2i", 0.1474, 0.317, 0.3539], ["O", "2i", 0.1866, 0.1897, 0.9813], ["O", "2i", 0.2103, 0.7982, 0.2083], ["O", "2i", 0.2104, 0.0634, 0.3317], ["O", "2i", 0.2186, 0.148, 0.7133], ["O", "2i", 0.2385, 0.7617, 0.8165], ["O", "2i", 0.32, 0.4322, 0.6024], ["O", "2i", 0.3378, 0.6988, 0.4943], ["O", "2i", 0.3822, 0.8961, 0.3938], ["O", "2i", 0.3939, 0.7734, 0.0229], ["O", "2i", 0.4324, 0.2643, 0.2419], ["O", "2i", 0.4633, 0.9704, 0.7426], ["O", "2i", 0.4847, 0.4645, 0.8557]], "relaxed_in": "r²SCAN+rVV10", "starting_structure": "a measured one from the Crystallography Open Database", "before_relaxation": {"space_group": "P-1", "cell": {"a": 6.678, "b": 8.816, "c": 12.87, "alpha": 104.98, "beta": 90.36, "gamma": 109.05}, "sites": [["Na", "2i", 0.2438, 0.4774, 0.0015], ["Ca", "2i", 0.3042, 0.1422, 0.5256], ["H", "2i", 0.025, 0.807, 0.545], ["H", "2i", 0.078, 0.555, 0.842], ["H", "2i", 0.088, 0.092, 0.718], ["H", "2i", 0.113, 0.12, 0.931], ["H", "2i", 0.122, 0.134, 0.127], ["H", "2i", 0.128, 0.379, 0.331], ["H", "2i", 0.147, 0.811, 0.813], ["H", "2i", 0.229, 0.439, 0.627], ["H", "2i", 0.285, 0.086, 0.73], ["H", "2i", 0.294, 0.192, 0.973], ["H", "2i", 0.302, 0.603, 0.478], ["H", "2i", 0.336, 0.798, 0.078], ["H", "2i", 0.338, 0.809, 0.979], ["H", "2i", 0.418, 0.513, 0.634], ["H", "2i", 0.421, 0.392, 0.816], ["H", "2i", 0.487, 0.445, 0.165], ["B", "2i", 0.1005, 0.6536, 0.23], ["B", "2i", 0.2166, 0.7656, 0.4263], ["B", "2i", 0.2179, 0.1891, 0.276], ["B", "2i", 0.3315, 0.9494, 0.2998], ["B", "2i", 0.4276, 0.8263, 0.7697], ["O", "2i", 0.0025, 0.4776, 0.8597], ["O", "2i", 0.0631, 0.1132, 0.1772], ["O", "2i", 0.0735, 0.842, 0.4932], ["O", "2i", 0.0888, 0.6299, 0.3308], ["O", "2i", 0.1639, 0.3183, 0.3531], ["O", "2i", 0.185, 0.1925, 0.9794], ["O", "2i", 0.2071, 0.8015, 0.211], ["O", "2i", 0.216, 0.065, 0.3323], ["O", "2i", 0.224, 0.1462, 0.7106], ["O", "2i", 0.2405, 0.7617, 0.813], ["O", "2i", 0.3302, 0.4293, 0.6021], ["O", "2i", 0.3317, 0.7008, 0.4915], ["O", "2i", 0.3792, 0.8976, 0.3934], ["O", "2i", 0.3893, 0.7748, 0.0235], ["O", "2i", 0.4333, 0.2591, 0.2398], ["O", "2i", 0.4664, 0.9711, 0.7424], ["O", "2i", 0.487, 0.4707, 0.8586]]}}, "measured": ["Measured at an unlisted temperature: a = 6.678 Å, b = 8.816 Å, c = 12.870 Å, α = 104.98°, β = 90.36° and γ = 109.05° (Ghose et al., American Mineralogist 63, 160, 1978; COD 9000600). The relaxed volume is 4.8% smaller. In the measured cell, the relaxed fractional coordinates put every atom but H within 0.11 Å of its measured place, and every H within 0.31 Å. A measured place of H is often rough, above all where it was found with X-rays, which hardly see H and put it too near the atom that it is bonded to."], "notes_on_the_results": {"notes": ["Relaxed NaCaB₅O₆(OH)₆·5H₂O: space group P-1, 80 atoms in the primitive cell, 8.19 Å³ per atom, 2.05 g/cm³", "Neighbours: Na has 6 O at 2.33 to 2.42 Å [NaO₆ octahedron, angles 82 to 106°]. Ca has 8 O at 2.39 to 2.55 Å [1 more O at 3.29 Å]. H1, H3, H4, H5, H6, H8, H13, H14, H15 and H16 have 1 O at 0.97 to 0.98 Å, and face 1 O at 1.77 to 1.97 Å (O–H···O 154 to 177°). H2, H7, H9, H10 and H12 have 1 O at 0.99 to 1.02 Å, and face 1 O at 1.53 to 1.70 Å (O–H···O 162 to 175°). H11 has 1 O at 0.97 Å, and faces 1 O at 2.26 Å (O–H···O 128°). B1 and B5 have 3 O at 1.35 to 1.38 Å. B2, B3 and B4 have 4 O at 1.45 to 1.50 Å. O1 has 1 H at 0.99 Å, 1 B at 1.38 Å and 2 Na at 2.38 and 2.42 Å. O2, O5 and O10 have 1 H at 0.97 to 1.02 Å and 1 B at 1.38 to 1.49 Å. O3 has 1 H at 0.98 Å, 1 B at 1.49 Å and 2 Ca at 2.49 and 2.53 Å. O4, O7, O15 and O16 have 2 B at 1.35 to 1.50 Å (120 to 123° apart). O6 and O14 have 2 H at 0.97 to 0.99 Å (106 to 110° apart) and 1 Na at 2.33 to 2.39 Å. O8 has 2 B at 1.45 and 1.46 Å (122° apart) and 1 Ca at 2.40 Å. O9 and O11 have 2 H at 0.97 to 0.99 Å (105 to 106° apart) and 1 Ca at 2.40 to 2.42 Å. O12 has 1 H at 0.97 Å, 1 B at 1.46 Å and 1 Ca at 2.39 Å. O13 has 2 B at 1.45 and 1.46 Å (121° apart) and 2 Ca at 2.46 and 2.55 Å. O17 has 2 H at 0.98 Å (106° apart) and 2 Na at 2.36 and 2.42 Å (Na–O–Na 85°). The shortest Na–Na distance is 3.21 Å and Ca–Ca 3.89 Å.", "The strongest bonds, judged by their lengths, form layers, and the shortest contact between those is H–O at 1.65 Å. Between atoms other than H it is O–O at 2.64 Å.", "DFT ends in this structure both from the starting structure and from a learned potential's guess.", "Formation energy: −1.760 eV per atom, from bcc Na (space group Im-3m), fcc Ca (space group Fm-3m), H₂ molecules, α-rhombohedral B (space group R-3m) and O₂ molecules.", "Magnetism: no moments survive from a start with parallel spins.", "Band gap (r²SCAN+rVV10): 5.82 eV, indirect, from the zone-boundary point k = (0, 0.5, −0.5) to Γ. The least direct gap is 5.88 eV, at Γ. Here k is in the reciprocal axes of the conventional cell."]}, "run_times": {"this_calculation": ["The learned potential PET-MAD, first guess at the structure, which DFT may not use (80 atoms): 41 s on 4 vCPUs (AMD EPYC).", "r²SCAN+rVV10 single point, 2 runs (80 atoms, 18 k-points, spin-polarised): 14 to 34 s each on 16 vCPUs.", "r²SCAN+rVV10 relaxation, 4 runs (80 atoms): from 16 s (12 k-points, 5 steps) to 73 s (64 k-points, 2 steps) on 16 vCPUs, summing to 2.9 min.", "r²SCAN+rVV10 single point with band energies, 2 runs (80 atoms, 18 k-points): 46 s (bands at 37 k-points) and 59 s (bands at 93 k-points) on 16 vCPUs.", "Together these used 89 vCPU-minutes."]}}